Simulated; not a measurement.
{"formula": "SrCaZnSbAs", "space_group": "Cmc2_1", "property": "Seebeck coefficient against doping and temperature", "of": {"carriers": "holes"}, "method": {"name": "Boltzmann equation at a constant relaxation time, on HSE06's bands with spin–orbit coupling, as our own script fitted them to its levels and r²SCAN's", "program": "The DFT code and BoltzTraP2 26.3.1", "known_error": "In our tests on 16 doped crystals with gaps under 1 eV in r²SCAN, it missed 66 measured coefficients by 20 μV/K in the median, and nine in ten by under 70. Our checks add no k-points between the lines that a note describes, so a value can occasionally be off by several times what they show, above all where many bands cross near an edge, as in a supercell."}, "notes": ["Each mass is that of one parabolic band with as many holes and the same conductivity or Seebeck coefficient. Those are of the holes alone, and count the undoped crystal's own among them.", "The values without an axis are for grains of all orientations side by side.", "While one sign of carrier conducts, the coefficient depends on how the relaxation time changes with energy, and not on its length. The second set of values has scattering in proportion to the density of states, which in doped crystals missed measurements by more, nearly always falling short, and sometimes had the wrong sign.", "Doping only moves the Fermi level in the static crystal's bands, which is crude at 10²¹ per cm³. Phonon drag and polarons are left out, and whether the crystal can be so doped or so heated isn't calculated.", "The remaining notes are on the crystal's structure and ground state.", "Without spin–orbit coupling, a narrow gap in r²SCAN+rVV10 of a compound of Sb, Te, Hg or Tl can be too wide as well as too narrow.", "With spin–orbit coupling a gap in r²SCAN+rVV10 is usually too narrow, so it needn't be nearer the real one than the gap without."], "caution": "Some of these results are doubtful; see the notes after them.", "values": {"net_doping_per_cm3": [1e+18, 1e+19, 1e+20, 1e+21], "seebeck_coefficient_microvolt_per_K": {"300 K": [317, 152, 67, null], "600 K": [449, 263, 122, null], "900 K": [485, 334, 168, null]}, "seebeck_coefficient_with_scattering_by_density_of_states_microvolt_per_K": {"300 K": [247, 79, 26, null], "600 K": [352, 168, 54, null], "900 K": [396, 233, 85, null]}, "seebeck_coefficient_by_axis_microvolt_per_K": {"a": {"300 K": [311, 144, 62, null], "600 K": [436, 251, 117, null], "900 K": [448, 325, 165, null]}, "b": {"300 K": [334, 171, 71, null], "600 K": [468, 280, 126, null], "900 K": [519, 343, 167, null]}, "c": {"300 K": [316, 153, 69, null], "600 K": [451, 266, 126, null], "900 K": [510, 339, 172, null]}}, "conductivity_over_relaxation_time_1e18_per_ohm_m_s": {"300 K": [0.1, 0.88, 6.9, null], "600 K": [0.081, 0.77, 6.6, null], "900 K": [0.074, 0.69, 6.2, null]}, "conductivity_over_relaxation_time_by_axis_1e18_per_ohm_m_s": {"a": {"300 K": [0.15, 1.2, 8.3, null], "600 K": [0.11, 1.0, 8.0, null], "900 K": [0.097, 0.88, 7.5, null]}, "b": {"300 K": [0.062, 0.58, 5.8, null], "600 K": [0.058, 0.57, 5.5, null], "900 K": [0.057, 0.54, 5.1, null]}, "c": {"300 K": [0.094, 0.81, 6.5, null], "600 K": [0.075, 0.72, 6.3, null], "900 K": [0.069, 0.65, 6.0, null]}}, "undoped_seebeck_coefficient_microvolt_per_K": {"600 K": -45, "900 K": -51}, "undoped_seebeck_coefficient_with_scattering_by_density_of_states_microvolt_per_K": {"600 K": 163, "900 K": 33}, "undoped_seebeck_coefficient_by_axis_microvolt_per_K": {"a": {"600 K": -273, "900 K": -234}, "b": {"600 K": 314, "900 K": 247}, "c": {"600 K": 291, "900 K": 195}}, "undoped_conductivity_over_relaxation_time_1e18_per_ohm_m_s": {"600 K": 0.00091, "900 K": 0.025}, "undoped_conductivity_over_relaxation_time_by_axis_1e18_per_ohm_m_s": {"a": {"600 K": 0.0017, "900 K": 0.045}, "b": {"600 K": 0.00047, "900 K": 0.013}, "c": {"600 K": 0.00061, "900 K": 0.017}}, "undoped_carriers_of_each_sign_per_cm3": {"600 K": 5400000000000000.0, "900 K": 1.7e+17}, "fermi_level_below_the_valence_band_top_eV": {"300 K": [-0.03, 0.05, 0.2, null], "600 K": [-0.13, 0.0, 0.18, null], "900 K": [-0.26, -0.08, 0.15, null]}, "conductivity_mass_in_electron_masses": {"300 K": [0.28, 0.32, 0.41, null], "600 K": [0.35, 0.37, 0.43, null], "900 K": [0.4, 0.41, 0.45, null]}, "seebeck_mass_in_electron_masses": {"300 K": [0.25, 0.29, 0.49, null], "600 K": [0.35, 0.38, 0.5, null], "900 K": [0.43, 0.45, 0.52, null]}, "highest_power_factor_over_relaxation_time_1e10_W_per_m_K2_s": {"300 K": 3.1, "600 K": 10, "900 K": 19}, "doping_at_that_power_factor_per_cm3": {"300 K": 1e+20, "600 K": 1e+20, "900 K": 2e+20}, "seebeck_coefficient_at_that_power_factor_microvolt_per_K": {"300 K": 66, "600 K": 106, "900 K": 125}, "with_a_coefficient_of_at_least_100_microvolt_per_K": {"highest_power_factor_over_relaxation_time_1e10_W_per_m_K2_s": {"300 K": 2.6}, "doping_at_that_power_factor_per_cm3": {"300 K": 3e+19}, "seebeck_coefficient_at_that_power_factor_microvolt_per_K": {"300 K": 100}}, "gap_of_these_bands_eV": 0.83}, "structure": {"cell": {"a": 4.406, "b": 17.424, "c": 6.981}, "sites": [["Sr", "4a", 0, 0.1928, 0], ["Ca", "4a", 0, 0.0167, 0.2731], ["Zn", "4a", 0, 0.4113, 0.1219], ["Sb", "4a", 0, 0.165, 0.516], ["As", "4a", 0, 0.4427, 0.4902]], "relaxed_in": "r²SCAN+rVV10", "starting_structure": "a calculated one from the Open Quantum Materials Database"}, "ground_state": {"method": "r²SCAN+rVV10", "program": "dft", "energy_above_hull_meV_per_atom": 0, "magnetic_order": "none"}, "notes_on_the_results": {"notes": ["The bands are r²SCAN's, corrected by a fit to HSE06's own levels at 42 k-points. Near the edges the fit misses a point that is left out of it by about 2 meV, on average.", "The bands have a gap of 0.83 eV, against a gap of 0.63 eV in r²SCAN with spin–orbit coupling.", "Within 0.3 eV of their top, the valence bands have maxima at Γ (one valley) and at Γ (one valley, 0.14 eV lower).", "The sums count the calculated bands' states within 1.2 eV of the band edges, with BoltzTraP2's limit on the Fermi function's argument (fd._FD_XMAX) set to 60. For the second set, our script finds the mean squared velocity at each energy in bins of 0.005 meV, on up to eight randomly shifted k-meshes.", "BoltzTraP2 interpolated the bands from 407 k-points that symmetry leaves distinct, and misses further points near the edges by about 1 meV. The crystal's lattice planes lie up to 8.7 Å apart, so each k-point near a band edge was put on a line of 12 across the zone, at right angles to those planes. As a check, the sums were repeated with lines of half as many, and with a Fourier series that is smoother from one line to the next, each time with other random shifts. That changes the given tables of Seebeck coefficients and conductivities by 1% or less, with a coefficient's size taken as at least 86 μV/K and at most 500.", "The undoped crystal's own electrons and holes change the coefficient by 10 μV/K or more up to 10¹⁸ per cm³ at 900 K, and the second set's often at heavier doping and lower temperature too. Those values hang on the gap, and on giving electrons and holes the same relaxation time.", "The undoped values hang on the gap, and the coefficient above all on the assumption that electrons and holes have the same relaxation time. At 600 and 900 K the two sets disagree even in its sign, so the bands alone don't settle it. At 600 K they hold only for a perfect crystal, since a real one's defects can outnumber so few carriers. At 300 K so few carriers cross the gap that they aren't given.", "A null Seebeck coefficient at one doping is where the Fermi level would lie over 0.5 eV beyond the gap, which wasn't calculated.", "The highest power factor is sought among the dopings of 10¹⁷ to 10²¹ per cm³ that give the coefficient the carriers' own sign, and leave the Fermi level within 0.5 eV of the gap. At 300 K its coefficient is under 100 μV/K in size, so the carriers' own conduction of heat would leave a poor thermoelectric."]}, "run_times": {"this_property": ["r²SCAN single point, 2 runs (10 atoms): 15 s (40 k-points) and 28 s (162 k-points) on 4 vCPUs (AMD EPYC).", "r²SCAN single point with band energies (10 atoms, 120 k-points, bands at 119 k-points): 20 s on 16 vCPUs (AMD EPYC).", "r²SCAN single point with band energies, 2 runs (10 atoms, 120 k-points): 27 s (bands at 17 k-points) and 29 s (bands at 15 k-points) on 4 vCPUs (AMD EPYC).", "r²SCAN+SOC single point with band energies, 5 runs (10 atoms, 80 k-points): from 28 s (bands at 12 k-points) to 2.3 min (bands at 85 k-points) on 16 vCPUs (Intel Xeon), summing to 5.2 min.", "Gaussian-process model of a hybrid's correction to the bands, 3 runs: 1 s each on 4 vCPUs (AMD EPYC), summing to 3 s.", "HSE06+SOC single point with band energies, 4 runs (10 atoms, 36 k-points, light settings): from 2.3 min (bands at 6 k-points) to 2.5 min (bands at 9 k-points) on 32 vCPUs (Intel Xeon), summing to 9.7 min.", "r²SCAN+SOC single point with band energies, 2 runs (10 atoms, 80 k-points, bands at 114 k-points): 71 to 79 s each on 16 vCPUs (Intel Xeon).", "BoltzTraP2, band interpolation and Boltzmann transport, 3 runs (10 atoms, 14 bands): from 12 s to 25 s (both of those: 407 irreducible k-points) on 4 vCPUs (AMD EPYC), summing to 58 s.", "BoltzTraP2, band interpolation and search for valleys (10 atoms, 14 bands, 185 irreducible k-points): 8 s on 4 vCPUs (AMD EPYC).", "Together these used 7.5 vCPU-hours."]}}